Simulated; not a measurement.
{"formula": "Y2CoRu3Si4", "space_group": "P-4m2", "property": "Bader charges", "method": {"name": "r²SCAN, with Bader's analysis of the density", "program": "our DFT code", "known_error": "In our tests on over 100 crystals, our DFT code's and VASP's mean charges of an element differed by 0.01 e in the median, and by about 0.3 e at most, in perchlorates, where our DFT code's match a calculation with all the electrons."}, "notes": ["Sites are numbered by element in the order of the structure's list, and are given only where an element's atoms differ by 0.05 e or more.", "A Bader charge is not an oxidation state: in a salt it's usually smaller, and in an alloy it also counts how the atoms share the space.", "Our own script averages the atoms' charges, and gives any maximum of the density on a bond between two like atoms of a non-metal or metalloid to those atoms.", "Electrons between the atoms, as in an electride, count as an atom's unless the density has a maximum there.", "The remaining notes are on the crystal's structure and ground state.", "r²SCAN puts the magnetic metals Cr, Fe and Co too low in energy beside many of their compounds, so one that has been made can seem unstable, most of all where that element is among its competing phases."], "structure": {"cell": {"a": 4.081, "c": 9.644}, "sites": [["Y", "2g", 0, 0.5, 0.2485], ["Co", "1a", 0, 0, 0], ["Ru", "1b", 0.5, 0.5, 0], ["Ru", "1c", 0.5, 0.5, 0.5], ["Ru", "1d", 0, 0, 0.5], ["Si", "2g", 0, 0.5, 0.6208], ["Si", "2g", 0, 0.5, 0.8822]], "relaxed_in": "r²SCAN", "starting_structure": "a calculated one, made by putting other elements into a structure from the Materials Project or the Crystallography Open Database and relaxing it with the learned potential PET-OMat"}, "values": {"mean_charges_e": {"Y": 1.79, "Co": -0.48, "Ru": -1.24, "Si": 0.15}, "charges_of_unlike_sites_e": {"Ru1": -1.38, "Ru2": -1.16, "Ru3": -1.16, "Si1": 0.27, "Si2": 0.03}, "mean_basin_volumes_Å3": {"Y": 14.6, "Co": 14.4, "Ru": 19.6, "Si": 14.5}}, "ground_state": {"method": "r²SCAN", "program": "our DFT code", "energy_above_hull_meV_per_atom": 14, "magnetic_order": "none"}, "run_times": {"this_property": ["Our DFT code, r²SCAN single point with Bader charges (10 atoms, 576 k-points): 52 s on 4 vCPUs (AMD EPYC)."]}}